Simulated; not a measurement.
{"formula": "ZrO2", "space_group": "P2_1/c", "property": "point defect", "of": {"defect": "N on O's site", "site": ["O", "4e", 0.0503, 0.7573, 0.0222]}, "method": {"name": "HSE06 supercell at one k-point, with the atoms held where r²SCAN left them after a search in PBEsol, and corrected for its size", "program": "VASP 6.6.1, with our DFT code for the band gap and the permittivities, and pydefect 0.10.1 for the correction"}, "notes": ["Only the nearest neighbours are listed, so longer bonds may be left out.", "The remaining notes are on the crystal's structure and ground state.", "The gap in r²SCAN is typically 20 to 30% too narrow, by our tests."], "caution": "Some of these results are doubtful; see the notes after them.", "values": {"host_band_gap_eV": 5.21, "stable_charges": [3, 2, 1, -1], "transition_levels": [{"charges": "+3/+2", "above_valence_band_eV": 0.55, "below_conduction_band_eV": 4.65}, {"charges": "+2/+1", "above_valence_band_eV": 1.38, "below_conduction_band_eV": 3.83}, {"charges": "+1/-1", "above_valence_band_eV": 1.63, "below_conduction_band_eV": 3.57}]}, "structure": {"cell": {"a": 5.154, "b": 5.226, "c": 5.331, "beta": 99.41}, "sites": [["Zr", "4e", 0.2239, 0.0421, 0.2903], ["O", "4e", 0.0503, 0.7573, 0.0222], ["O", "4e", 0.4311, 0.1671, 0.6554]], "relaxed_in": "r²SCAN", "starting_structure": "a calculated one from the Open Quantum Materials Database"}, "ground_state": {"method": "r²SCAN", "program": "our DFT code", "energy_above_hull_meV_per_atom": 0, "magnetic_order": "none"}, "notes_on_the_results": {"notes": ["Charges from +3 to −1 were calculated, in a supercell of 72 atoms whose images lie 9.6 Å apart. There, at one mean-value k-point, away from Γ, VASP relaxed 19 defect structures with PBEsol, and then, with r²SCAN, the best at each charge that the defect held. A relaxation stops, often at its first step in the second functional, once it is predicted to gain under 4 meV more in the first or 8 meV in the second, and that gain is counted. One that runs out of steps may have up to 50 meV left. The size correction (after Kumagai and Oba) uses a static permittivity of 17 to 23 by axis. Of two sites it is on the one that is lowest at a charge of −1, by 0.47 eV in PBEsol. Its other charges were started only there, and on another site its levels may differ.", "VASP then ran HSE06 on five of the defect's structures and on the perfect cell, with the atoms held. Those are the states that were stable in r²SCAN or might become so, and the hybrid hasn't tested any other charge. The valence-band top is the perfect cell's highest level, moved by r²SCAN's step from its k-point to the true top, and the gap of 5.2 eV is HSE06's by our DFT code.", "As the Fermi level rises through the gap, the defect's charge goes from +3 to +2, then +1, then −1. (+3/+2) lies 0.55 eV above the valence-band top and 4.65 eV below the conduction-band bottom. (+2/+1) lies 1.38 eV above the valence-band top and 3.83 eV below the conduction-band bottom. (+1/−1) lies 1.63 eV above the valence-band top and 3.57 eV below the conduction-band bottom. It takes more than one electron at once (negative U), and there the charge 0 lies 0.23 eV higher.", "Counting from the valence-band top, the study from r²SCAN's energies, in the same gap, has (+3/+2) at 0.58 eV; (+2/+1) at 1.35 eV; (+1/−1) at 1.51 eV.", "At a charge of −1, it has 4 Zr at 2.11 to 2.19 Å and 2 O at 2.59 to 2.64 Å, where O had 4 Zr at 2.15 to 2.27 Å and 2 O at 2.55 to 2.59 Å. At a charge of +1, it has 2 O at 1.53 to 2.70 Å and 4 Zr at 2.14 to 2.35 Å, where O had 4 Zr at 2.15 to 2.27 Å and 2 O at 2.55 to 2.59 Å, and lies 0.3 Å off the site, and one O atom has moved 0.8 Å towards the defect's site. At a charge of +2, with one unpaired electron and 84% of the atoms' spin on one N and one O, it has 2 O at 1.38 to 2.64 Å and 2 Zr at 2.16 to 2.22 Å, where O had 4 Zr at 2.15 to 2.27 Å and 2 O at 2.55 to 2.59 Å (of which 2 Zr are now 2.52 to 2.66 Å away), and lies 0.6 Å off the site. At a charge of +3, it has 1 O at 1.27 Å and 2 Zr at 2.21 to 2.34 Å, where O had 4 Zr at 2.15 to 2.27 Å and 2 O at 2.55 to 2.59 Å (of which 2 Zr are now 3.01 to 3.43 Å away and 1 O is now 3.05 Å away), and lies 1.5 Å off the site, and one Zr atom has moved 0.8 Å away from the defect's site.", "At a charge of +3, HSE06 leaves a force of 1.3 eV/Å, net of any in the perfect cell, on an atom, so that state might gain up to some tenths of an eV by relaxing.", "HSE06 often makes so wide a gap too narrow, by a few tenths of an eV or, in the widest, by over 2 eV, so levels may lie further from one edge or both than is given, and one just inside the true gap may be missed.", "The remaining notes are on the crystal's structure and ground state.", "The crystal's relaxation moved far from the starting structure."], "on_the_method": {"known_error": "Only two deep acceptors' levels were checked, which were 0.06 and 0.13 eV deeper than measured."}}, "run_times": {"this_property": ["Our DFT code, r²SCAN single point (12 atoms, 72 k-points): 22 s on 4 vCPUs (Intel Xeon).", "Our DFT code, HSE06 single point with band energies (12 atoms, 40 k-points, bands at 3 k-points): 31 s on 16 vCPUs (AMD EPYC).", "Our DFT code, r²SCAN single point with band energies (12 atoms, 126 k-points, bands at 4 k-points): 12 s on 4 vCPUs (Intel Xeon).", "Our DFT code, r²SCAN DFPT Γ-point phonons, permittivity and Born charges with their ground state (12 atoms, 72 k-points, further k-points of its own for the field's response): 23 s on 16 vCPUs (AMD EPYC).", "pydefect, finite-size charge corrections, 24 runs: 2 to 3 s each on 4 vCPUs, summing to 59 s.", "Its runs, timed or not, include those on the perfect crystal, and the semilocal search for the defect's structures."]}}